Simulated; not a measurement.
{"material": "amorphous La₆₁Al₃₉ oxide", "nominal_atomic_percent": {"Al": 15.6, "La": 24.4, "O": 60.0}, "how_its_cells_were_made": "The learned potential PET-MAD-S 1.6 cooled 6 melts of about 100 atoms (starting temperature 3400 to 4200 K) at 76 to 92 K/ps, with its pressure corrected to DFT's, to 45% of their starting temperature, and then to 300 K in a few ps. VASP, in r²SCAN+rVV10 without spin, then relaxed each glass's atoms and volume at 0 K. Springs kept the hot anions from pairing. So fast a quench leaves more disorder than a real glass has, and the composition may really crystallise or unmix.", "cell": "Number 5 of 6. One cell's values scatter about the glass's.", "atoms_in_the_cell": {"Al": 16, "La": 24, "O": 60}, "structure": {"method": "A learned potential's quench, last relaxed in r²SCAN+rVV10 by our DFT code.", "cubic_cell_side_angstrom": 11.433, "positions_angstrom": {"Al": [[8.9, 1.55, 0.54], [1.1, 6.88, 11.06], [3.77, 10.82, 10.69], [6.67, 3.78, 11.35], [10.07, 11.14, 9.93], [8.74, 2.4, 5.69], [1.27, 8.13, 5.6], [7.56, 9.73, 8.64], [5.04, 6.98, 4.82], [10.12, 8.37, 0.15], [8.71, 4.63, 7.3], [9.57, 5.06, 4.55], [6.91, 11.2, 5.78], [3.32, 6.47, 7.21], [3.65, 1.16, 8.3], [1.94, 4.22, 1.21]], "La": [[6.71, 1.71, 8.82], [10.01, 4.39, 10.9], [4.63, 9.53, 7.46], [0.36, 2.14, 7.46], [1.53, 10.08, 1.99], [7.16, 6.57, 9.36], [2.14, 4.44, 4.73], [11.24, 2.36, 3.07], [0.01, 6.04, 7.68], [3.95, 1.68, 1.74], [5.92, 4.0, 5.89], [7.75, 6.83, 1.81], [3.95, 7.76, 10.84], [6.99, 10.08, 0.33], [3.41, 4.26, 9.49], [1.01, 9.52, 8.57], [1.04, 1.84, 10.86], [0.2, 6.86, 2.92], [7.26, 2.16, 2.99], [3.5, 1.09, 5.15], [9.49, 10.48, 3.24], [8.08, 7.69, 5.8], [5.16, 9.79, 3.31], [4.58, 5.45, 2.31]], "O": [[0.32, 3.65, 0.84], [4.64, 9.89, 0.49], [11.2, 0.15, 8.66], [10.86, 6.68, 0.18], [2.97, 11.36, 7.26], [11.11, 4.57, 3.88], [2.74, 8.11, 6.7], [0.96, 8.89, 4.05], [2.37, 2.13, 8.93], [7.17, 5.66, 7.15], [7.97, 10.05, 5.02], [7.21, 9.0, 2.33], [2.2, 5.11, 7.48], [9.61, 1.34, 4.52], [10.41, 8.76, 1.84], [9.2, 2.83, 1.68], [4.14, 5.78, 5.78], [9.27, 5.33, 8.83], [2.29, 5.58, 11.24], [0.05, 8.4, 6.84], [2.54, 0.2, 0.2], [5.76, 8.17, 5.84], [5.85, 0.48, 2.4], [4.17, 7.62, 3.46], [10.02, 3.32, 6.63], [10.19, 1.18, 10.89], [8.32, 8.32, 7.99], [4.72, 2.25, 7.4], [3.0, 3.19, 0.15], [6.16, 9.0, 9.48], [4.57, 3.08, 4.2], [4.66, 0.5, 9.63], [7.16, 1.47, 5.41], [0.12, 3.61, 9.32], [8.4, 8.1, 11.28], [11.37, 0.18, 2.28], [2.18, 5.49, 2.47], [5.2, 10.88, 5.42], [4.3, 6.62, 8.68], [9.25, 6.54, 3.62], [1.5, 2.34, 5.46], [5.86, 3.52, 1.46], [1.05, 7.29, 9.38], [8.4, 0.2, 1.49], [9.57, 5.79, 6.16], [1.82, 8.14, 0.62], [7.74, 3.08, 7.31], [8.34, 10.91, 9.71], [1.04, 6.44, 5.22], [8.25, 3.84, 4.66], [3.19, 9.61, 9.55], [6.84, 10.9, 7.52], [3.2, 11.25, 3.21], [5.54, 6.68, 0.67], [10.77, 9.63, 10.52], [5.73, 3.88, 9.86], [7.61, 2.28, 10.98], [6.22, 5.95, 3.99], [7.79, 5.15, 11.38], [2.17, 2.92, 2.63]]}}, "density": {"method": "The volume that VASP's r²SCAN+rVV10 gave after the learned potential's quench.", "known_error": "It was 4% from the measured density (root mean square) in 45 oxide glasses and dense films.", "g_per_cm3": 5.25}, "thermal_conductivity": {"method": "Calculated by the harmonic theory of Allen and Feldman, in r²SCAN+rVV10 without spin, by our plane-wave PAW DFT code. That relaxed the cell's atoms again at its volume, to 0.003 eV/Å, and found its force constants by perturbation theory, at 500 eV and Γ. They were interpolated to 4×4×4 wavevectors, with the long-ranged forces of the Born charges. A mode's diffusivity sums its couplings to the others by the heat flux, and we gave that sum's delta function a Gaussian's standard deviation of 1 meV, which is four spacings of the lower half of the modes. The modes have Bose–Einstein statistics, and the structure is frozen at every temperature. Anharmonicity, the long free paths of sound waves, any electrons' heat and a film's interfaces are left out.", "known_error": "It usually reads low, and it failed its check on films. For about 55 bulk oxide glasses at room temperature, it gave a median 0.8 of the measured value, and 0.65 to 1.1 for eight in ten. About a quarter of those were measured as diffusivities, which we multiplied by our own heat capacities. For 19 oxide and nitride films the median was 0.8 too, but that range was 0.5 to 1.6, and it predicted the changes between one laboratory's films no better than assuming none. In–Zn and In–Ga–Zn oxides read 0.45 to 0.75, and no oxide of Hf or Zr could be checked. Other temperatures are nearly unchecked, and the cold values can be much lower still, as Si₃N₄'s was at 100 K.", "at_300_k_w_per_m_k": 0.708, "along_x_y_and_z_at_300_k_w_per_m_k": [0.681, 0.753, 0.689], "by_temperature_w_per_m_k": {"100 K": 0.376, "150 K": 0.507, "200 K": 0.599, "250 K": 0.663, "300 K": 0.708, "400 K": 0.763, "500 K": 0.793, "600 K": 0.812}}, "dielectric_response": {"method": "Perturbation theory in r²SCAN+rVV10 by our DFT code, on a shifted 2×2×2 mesh, with the ions' part from the harmonic modes at Γ. One soft mode can dominate that part in a cell.", "known_error": "These weren't themselves checked against measurements. In 356 oxide cells both constants were a median 2% above those of a method in VASP, whose static constant erred by about 25% against measured oxides. That one was 1.6 to 1.8 times too high for five of nine films with much La or Zr, and only 0.4 to 0.6 of the four highest measured constants, those of Nb₂O₅, SrTa₂O₆, LaLuO₃ and a bismuth borate.", "electronic_dielectric_constant": 3.7, "static_dielectric_constant": 19.9, "mean_born_charges_e": {"Al": 2.63, "La": 4.0, "O": -2.3}}, "run_times": ["r²SCAN+rVV10 relaxation, perturbation theory with a field and Allen–Feldman sums in our DFT code (100 atoms): 558 s on 16 vCPUs (AMD EPYC)."]}